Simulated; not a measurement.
{"formula": "Ti8Sb", "space_group": "I4/mmm", "property": "plasma frequency and Fermi velocity", "method": {"name": "r²SCAN", "program": "The DFT code and BoltzTraP2 26.3.1", "known_error": "In our tests on 28 metals, its plasma frequencies missed the measured ones by 13% in the median and were mostly too high, most of all in the magnets Fe and FeSn, at 1.7 and 2.6 times the measured."}, "notes": ["BoltzTraP2 interpolated the bands from 134 irreducible k-points. The sums over the Fermi surface are at 300 K, without spin–orbit coupling. The plasma frequency is Drude's, unscreened. All electrons are taken to have one mean free path λ, which isn't calculated. Correlations that make electrons heavier are left out."], "values": {"plasma_frequency_eV": 2.52, "rms_fermi_velocity_1e5_m_per_s": 1.98, "resistivity_times_mean_free_path_1e-16_ohm_m2": 16.5, "lowest_plasma_frequency_eV": 2.47, "highest_plasma_frequency_eV": 2.55, "resistivity_times_mean_free_path_along_best_axis_1e-16_ohm_m2": 16.5, "resistivity_times_mean_free_path_along_worst_axis_1e-16_ohm_m2": 16.5}, "structure": {"cell": {"a": 9.046, "c": 3.874}, "sites": [["Ti", "8h", 0.3277, 0.3277, 0], ["Ti", "8i", 0.3385, 0, 0], ["Sb", "2a", 0, 0, 0]], "relaxed_in": "r²SCAN", "starting_structure": "a calculated one from the Alexandria database"}, "ground_state": {"method": "r²SCAN", "program": "dft", "energy_above_hull_meV_per_atom": 45, "magnetic_order": "none"}, "notes_on_the_results": {"notes": ["The plasma frequency is 2.55 eV in the ab plane and 2.47 along c, with a root mean square of 2.52. On their own k-mesh, these sums have 1.10 states per eV and atom at the Fermi level."]}, "run_times": {"this_property": ["r²SCAN single point with band energies (9 atoms, 320 k-points, bands at 78 k-points): 21 s on 4 vCPUs (AMD EPYC).", "r²SCAN single point with band energies, 2 runs (9 atoms, 320 k-points): 8 s (bands at 134 k-points) and 14 s (bands at 320 k-points) on 16 vCPUs (AMD EPYC).", "BoltzTraP2, band interpolation and Boltzmann transport, 2 runs (9 atoms, 8 bands): 5 s (78 irreducible k-points) and 5 s (134 irreducible k-points) on 4 vCPUs (AMD EPYC).", "Together these used 7.9 vCPU-minutes."]}}